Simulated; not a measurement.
{"material": "amorphous Al₈₆Y₁₄ oxide", "family": "amorphous high-κ oxides", "design": {"base": "Al", "second": "Y", "second_percent": 14, "third": null, "third_percent": 0, "fourth": null, "fourth_percent": 0, "nitrogen": 0}, "nominal_atomic_percent": {"Al": 34.4, "O": 60.0, "Y": 5.6}, "method": "One cell of this glass, which learned potentials quenched from the melt and DFT then relaxed. One cell's values scatter about the glass's. Springs kept the hot anions from pairing. So fast a quench leaves more disorder than a real glass has, and the composition may really crystallise or unmix. VASP then calculated the cells in r²SCAN+rVV10 at one k-point, without spin. A cell counts as relaxed if no force is over 0.15 eV/Å. A learned potential proposes how the ions follow a strain or a field, and directions in which it slides are pinned. That can leave one cell's modulus a fifth too high. The moduli are Voigt's averages, an upper bound. Neighbours are counted within 1.32 times the cation's usual distance to its three nearest anions, and their means are over the cations. The mean bond length averages each kind of bond's median. The formation energy is from the elements' crystals and molecules, whose runs had their own cutoff and k-meshes, with no correction. The electrons' responses are plain r²SCAN's. The spectrum is of independent electrons on a finer mesh, with the empty bands raised by HSE06's shift. Tauc's line is fitted where α is 30,000 to 200,000 per cm, and no gap is given where it ends well below the cells' lowest transitions. The index is at 633 nm, from ε∞ in a finite field, with that spectrum's dispersion.", "check_against_measurements": {"summary": "Against measurements on dense films and bulk glasses of oxides and oxynitrides, this method's mean error, and its root-mean-square error in a change, were: density 1% low and 5% (45 cases); Young's modulus 18% low and 21% (29 cases); index 1% high and 3% (34 cases); dielectric constant κ 3% low and 37% (76 cases); Tauc gap 13% low and 23% (31 cases, and 1 with no value). Over amorphous materials of all sorts, they were 1% high and 2% for 50 bond lengths, and 1% high and 13% for 53 coordination numbers. No formation energy or thermal conductivity was compared.", "properties": {"density": {"bar": "met", "least_change_taken_as_resolved": "12%"}, "Young's modulus": {"bar": "missed, with an error in a change of 21% (23% among films), against a bar of 11% and 64% for predicting no change", "least_change_taken_as_resolved": "26%"}, "refractive index": {"bar": "missed, with an error in a change of 4.1% among films, against a bar of 3.5% and 19% for predicting no change", "least_change_taken_as_resolved": "7%"}, "dielectric constant κ": {"bar": "missed, with an error in a change of 37% (45% among films), against a bar of 15% and 90% for predicting no change", "least_change_taken_as_resolved": "57%"}, "Tauc gap": {"bar": "missed, with an error in a change of 23%, against a bar of 9% and 39% for predicting no change", "least_change_taken_as_resolved": "26%"}, "mean bond length": {"bar": "missed, with an error in a change of 2.7% among films, against a bar of 2% and 22% for predicting no change", "least_change_taken_as_resolved": "4%"}, "mean coordination number": {"bar": "missed, with an error in a change of 13% (15% among films), against a bar of 10% and 69% for predicting no change", "least_change_taken_as_resolved": "17%"}}}, "atoms_in_the_cell": {"Al": 34, "O": 60, "Y": 6}, "density_g_per_cm3": 3.529, "youngs_modulus_gpa": 159.971, "mean_coordination": 4.75, "mean_bond_length_angstrom": 1.902, "formation_energy_ev_per_atom": -3.334, "static_dielectric_constant": 9.257, "refractive_index": 1.727, "tauc_gap_ev": 5.824, "bulk_modulus_gpa": 132.356, "shear_modulus_gpa": 61.595, "electronic_dielectric_constant": 2.932, "hse06_gap_between_levels_at_gamma_ev": 5.181, "failures": [], "structure_from_the_learned_potential": {"cubic_cell_side_angstrom": 10.436, "positions_angstrom": {"Al": [[6.005, 6.287, 8.783], [9.617, 7.403, 2.526], [1.72, 0.677, 5.916], [3.876, 2.597, 4.749], [10.404, 6.666, 7.173], [0.994, 2.306, 0.493], [1.997, 1.285, 2.885], [2.802, 10.303, 0.073], [5.771, 1.888, 7.234], [4.365, 7.816, 1.768], [2.637, 6.661, 6.246], [1.342, 4.88, 9.203], [3.115, 7.47, 9.346], [9.926, 2.063, 4.515], [8.828, 1.431, 9.538], [8.651, 0.415, 6.575], [8.326, 4.421, 2.884], [5.48, 5.009, 1.385], [2.956, 5.492, 3.432], [4.203, 4.584, 7.995], [1.495, 3.937, 6.044], [9.141, 4.314, 10.279], [0.195, 9.869, 1.032], [4.732, 0.224, 2.528], [3.82, 8.63, 4.678], [8.226, 6.537, 5.177], [6.359, 8.362, 6.492], [9.495, 7.59, 9.68], [0.629, 4.354, 2.814], [0.53, 9.838, 8.124], [7.154, 7.446, 0.764], [3.813, 2.799, 9.864], [3.752, 9.576, 7.532], [1.494, 6.96, 1.207]], "O": [[10.316, 8.095, 8.208], [9.665, 9.587, 2.554], [5.672, 8.334, 0.806], [4.48, 0.421, 0.812], [1.48, 4.693, 4.392], [1.924, 5.367, 1.966], [2.819, 4.008, 9.051], [7.962, 4.841, 4.703], [10.056, 1.169, 0.425], [8.811, 3.132, 9.021], [2.528, 9.722, 5.014], [7.54, 1.86, 7.049], [1.046, 7.572, 2.87], [9.174, 7.716, 4.349], [3.136, 4.972, 6.573], [4.846, 3.495, 0.706], [7.25, 1.073, 10.176], [10.342, 7.892, 0.782], [7.635, 9.463, 6.109], [4.904, 2.91, 8.447], [3.456, 6.873, 4.656], [8.686, 0.911, 4.796], [0.109, 10.244, 6.318], [1.141, 9.758, 9.853], [9.196, 5.879, 9.556], [3.774, 9.228, 9.323], [1.007, 7.147, 5.879], [2.223, 0.081, 7.528], [3.976, 4.133, 3.926], [9.358, 0.321, 8.31], [6.391, 0.618, 2.835], [4.288, 6.101, 9.119], [1.636, 6.485, 9.797], [2.488, 2.365, 5.842], [4.779, 8.998, 6.055], [5.318, 2.719, 5.707], [2.999, 7.785, 7.538], [0.92, 1.05, 4.23], [5.951, 5.103, 7.424], [1.827, 10.42, 1.724], [10.335, 2.976, 5.998], [6.491, 4.365, 2.715], [6.237, 7.896, 8.166], [8.253, 3.663, 1.168], [2.941, 7.94, 0.801], [8.014, 8.435, 10.052], [6.55, 7.092, 5.263], [1.456, 2.764, 2.135], [5.162, 0.329, 7.787], [2.492, 1.675, 10.191], [9.675, 5.563, 2.434], [8.801, 6.168, 6.77], [9.641, 3.251, 3.313], [7.823, 7.516, 2.32], [0.676, 4.987, 7.527], [0.454, 3.893, 10.369], [4.464, 6.154, 2.295], [4.452, 8.994, 3.095], [6.502, 5.893, 0.106], [3.692, 1.362, 3.446]], "Y": [[6.055, 9.762, 9.61], [5.707, 4.961, 4.979], [6.6, 2.257, 1.38], [0.568, 8.933, 4.445], [8.619, 3.898, 7.011], [7.793, 9.594, 3.74]]}}, "structure_relaxed_by_dft": {"cubic_cell_side_angstrom": 10.429, "positions_angstrom": {"Al": [[6.02, 6.272, 8.781], [9.616, 7.41, 2.528], [1.713, 0.683, 5.916], [3.872, 2.598, 4.744], [10.396, 6.657, 7.169], [0.99, 2.303, 0.491], [1.99, 1.284, 2.887], [2.793, 10.297, 0.069], [5.765, 1.878, 7.224], [4.363, 7.817, 1.771], [2.634, 6.65, 6.247], [1.355, 4.873, 9.197], [3.125, 7.462, 9.346], [9.911, 2.069, 4.518], [8.82, 1.426, 9.536], [8.647, 0.411, 6.57], [8.323, 4.425, 2.872], [5.47, 5.009, 1.385], [2.951, 5.491, 3.432], [4.216, 4.575, 7.987], [1.489, 3.936, 6.045], [9.139, 4.308, 10.264], [0.194, 9.858, 1.03], [4.722, 0.23, 2.525], [3.814, 8.628, 4.673], [8.22, 6.531, 5.172], [6.353, 8.35, 6.491], [9.489, 7.585, 9.672], [0.627, 4.353, 2.812], [0.528, 9.827, 8.12], [7.149, 7.454, 0.768], [3.816, 2.788, 9.854], [3.745, 9.559, 7.526], [1.496, 6.953, 1.203]], "O": [[10.307, 8.087, 8.199], [9.66, 9.567, 2.55], [5.668, 8.341, 0.808], [4.468, 0.434, 0.808], [1.48, 4.686, 4.394], [1.921, 5.365, 1.966], [2.829, 4.003, 9.039], [7.958, 4.838, 4.693], [10.043, 1.168, 0.431], [8.813, 3.122, 9.01], [2.53, 9.728, 5.013], [7.533, 1.844, 7.049], [1.055, 7.577, 2.866], [9.172, 7.708, 4.35], [3.155, 4.967, 6.564], [4.844, 3.497, 0.699], [7.24, 1.075, 10.174], [10.336, 7.874, 0.783], [7.633, 9.447, 6.109], [4.907, 2.898, 8.437], [3.444, 6.873, 4.651], [8.674, 0.911, 4.791], [0.1, 10.246, 6.316], [1.133, 9.745, 9.848], [9.185, 5.874, 9.542], [3.769, 9.225, 9.322], [1.006, 7.143, 5.876], [2.213, 0.069, 7.525], [3.973, 4.127, 3.911], [9.347, 0.313, 8.31], [6.385, 0.615, 2.825], [4.3, 6.093, 9.109], [1.642, 6.478, 9.792], [2.485, 2.367, 5.845], [4.773, 8.981, 6.054], [5.317, 2.712, 5.699], [3.004, 7.772, 7.537], [0.916, 1.063, 4.233], [5.976, 5.08, 7.424], [1.825, 10.418, 1.721], [10.317, 2.979, 6.005], [6.487, 4.369, 2.714], [6.228, 7.888, 8.166], [8.25, 3.665, 1.162], [2.943, 7.936, 0.799], [8.017, 8.442, 10.05], [6.543, 7.085, 5.256], [1.449, 2.761, 2.132], [5.154, 0.32, 7.773], [2.479, 1.673, 10.165], [9.676, 5.568, 2.434], [8.794, 6.162, 6.765], [9.633, 3.256, 3.313], [7.82, 7.51, 2.322], [0.7, 4.992, 7.519], [0.456, 3.889, 10.353], [4.46, 6.154, 2.298], [4.444, 8.998, 3.093], [6.495, 5.898, 0.116], [3.682, 1.362, 3.447]], "Y": [[6.053, 9.764, 9.601], [5.703, 4.959, 4.958], [6.592, 2.261, 1.385], [0.566, 8.926, 4.45], [8.57, 3.897, 7.01], [7.782, 9.59, 3.737]]}}, "run_times": ["melt and quench on the learned potential PET-MAD-S 1.6 (with VASP's single points, to correct its pressure), 6 runs (100 atoms): 3,550 to 8,076 s each on 4 vCPUs (AMD EPYC, Intel Xeon).", "r²SCAN+rVV10 relaxation in VASP, 6 runs (100 atoms): 163 to 367 s each on 16 vCPUs (AMD EPYC, Intel Xeon).", "r²SCAN response to a field in VASP, 4 runs (100 atoms): 595 to 1,745 s each on 16 vCPUs (AMD EPYC, Intel Xeon).", "r²SCAN+rVV10 force constants in VASP, 4 runs (100 atoms): 373 to 414 s each on 16 vCPUs (Intel Xeon).", "r²SCAN+rVV10 elastic constants in VASP, 6 runs (100 atoms): 603 to 1,161 s each on 16 vCPUs (AMD EPYC, Intel Xeon).", "HSE06 levels in VASP, 4 runs (100 atoms): 137 to 264 s each on 16 vCPUs (AMD EPYC).", "r²SCAN optical spectrum in VASP, 4 runs (100 atoms): 393 to 775 s each on 16 vCPUs (AMD EPYC, Intel Xeon)."]}